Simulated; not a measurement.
{"formula": "TlCr5Se8", "space_group": "C2/m", "property": "relaxed structure and ground state", "method": {"name": "LAK", "program": "VASP 6.6.1", "in_general": "The crystal is relaxed with density functional theory in VASP, a plane-wave PAW code, using LAK, a meta-GGA functional, with spin. DFT starts from a learned potential's guess (PET-MAD or PET-OMat) where that lies near the starting structure, and from the starting structure too where the guess goes far. A few collinear magnetic orders are tried wherever a moment survives, and the relaxation keeps the starting symmetry unless such an order lowers it. All this is at 0 K, for perfectly ordered crystals, without zero-point energy, spin–orbit coupling, a Hubbard U or long-range dispersion forces. VASP gives the energies, forces and stresses, and our own optimiser moves the atoms and the cell, with the stress corrected for the finite cutoff.", "caveats": ["Spin–orbit coupling, which is left out, may narrow or close this gap. In our tests on 202 insulators with thallium, pooled over methods from PBE and r²SCAN to hybrids and G₀W₀, it took 0.15 eV off the gap in the median, and up to 1.0."]}, "structure": {"cell": {"a": 19.282, "b": 3.731, "c": 9.267, "beta": 105.42}, "sites": [["Tl", "2a", 0, 0, 0], ["Cr", "2d", 0, 0.5, 0.5], ["Cr", "4i", 0.1579, 0, 0.4736], ["Cr", "4i", 0.2045, 0, 0.8342], ["Se", "4i", 0.0765, 0, 0.6486], ["Se", "4i", 0.2624, 0, 0.3453], ["Se", "4i", 0.329, 0, 0.0123], ["Se", "4i", 0.4162, 0, 0.6754]], "relaxed_in": "LAK", "starting_structure": "a measured one from the Crystallography Open Database", "before_relaxation": {"space_group": "C2/m", "cell": {"a": 18.699, "b": 3.594, "c": 8.942, "beta": 104.7}, "sites": [["Tl", "2a", 0, 0, 0], ["Cr", "2d", 0, 0.5, 0.5], ["Cr", "4i", 0.1571, 0, 0.4819], ["Cr", "4i", 0.2046, 0, 0.8336], ["Se", "4i", 0.0738, 0, 0.6613], ["Se", "4i", 0.2604, 0, 0.3425], ["Se", "4i", 0.3319, 0, 0.007], ["Se", "4i", 0.415, 0, 0.6789]]}}, "values": {"volume_Å3_per_atom": 22.95, "density_g_per_cm3": 5.67, "formation_energy_eV_per_atom": -0.8, "band_gap_eV": 0.7, "least_direct_gap_eV": 0.85, "magnetic_order": "ferromagnetic", "net_spin_moment_μB_per_formula_unit": 15.0, "largest_atomic_spin_moment_μB": 2.99}, "measured": ["Measured at an unlisted temperature: a = 18.699 Å, b = 3.594 Å, c = 8.942 Å and β = 104.70° (Klepp and Boller, Journal of Solid State Chemistry 48, 388, 1983; COD 1536714). The relaxed volume is 10.6% larger. In the measured cell, the relaxed fractional coordinates put every atom within 0.14 Å of its measured place."], "notes_on_the_results": {"notes": ["Relaxed TlCr₅Se₈: space group C2/m, 14 atoms in the primitive cell, 22.95 Å³ per atom, 5.67 g/cm³", "Neighbours: Tl has 10 Se (4 at 3.54, 4 at 3.82 and 2 at 3.92 Å) and 2 Tl at 3.73 Å. Cr1 has 6 Se (4 at 2.54 and 2 at 2.58 Å) [CrSe₆ octahedron, angles 86 to 94°]. Cr2 and Cr3 have 6 Se at 2.53 to 2.70 Å [CrSe₆ octahedron, angles 84 to 98°]. Se1 has 4 Cr (3 at 2.54 and 1 at 2.61 Å) and 1 Tl at 3.92 Å. Se2 has 5 Cr (1 at 2.60, 2 at 2.69 and 2 at 2.70 Å). Se3 and Se4 have 3 Cr at 2.53 to 2.58 Å and 2 Tl at 3.54 to 3.82 Å. The shortest Cr–Cr distance is 3.22 Å.", "Formation energy: −0.800 eV per atom, from hcp Tl (space group P6_3/mmc), antiferromagnetic bcc Cr (space group Im-3m) and trigonal Se (space group P3_121).", "Magnetism: ferromagnetic, with a net moment of 15.00 μB per formula unit (μ₀M = 0.544 T). The moments within atomic spheres, whose radii are about 0.4 of each atom's shortest bond and so grow with it, are Cr1 2.94, Cr2 2.98, Cr3 2.99, Se1 −0.12, Se2 −0.09, Se3 −0.17, Se4 −0.13 μB.", "This is the lowest state found from 30 collinear starts. On the structure relaxed from parallel spins, rougher runs with fewer k-points give the states these energies in meV per Cr, by the share of pairs that are opposed: parallel, 0; none of Cr2–Cr3 at 3.21 Å, none of Cr3–Cr3 at 3.62 Å, none of Cr1–Cr2 at 3.63 Å, all of Cr2–Cr2 at 3.93 Å, none of Cr1–Cr3 at 4.71 Å and none of Cr2–Cr3 at 4.92 Å, +8.8; all of Cr2–Cr3 at 3.21 Å, none of Cr3–Cr3 at 3.62 Å, none of Cr1–Cr2 at 3.63 Å, all of Cr2–Cr2 at 3.93 Å, all of Cr1–Cr3 at 4.71 Å and all of Cr2–Cr3 at 4.92 Å, +10.8. With each relaxed and with the full k-points, the best other state lies 6.2 meV per Cr higher. The list leaves out further states, from +13.2 up.", "Band gap (LAK): 0.70 eV, indirect, from a point near k = (0.52, 0, 0.26) to a point near k = (1, 0.47, −0.5). Both edges belong to the majority spin. The least direct gap within one spin is 0.85 eV, at a point near k = (0, 0.15, 0). Spin–orbit coupling, which is left out, may narrow or close this gap. In our tests on 202 insulators with thallium, pooled over methods from PBE and r²SCAN to hybrids and G₀W₀, it took 0.15 eV off the gap in the median, and up to 1.0. Here k is in the reciprocal axes of the conventional cell."]}, "run_times": {"this_calculation": ["VASP, LAK single point, 11 runs (14 atoms, light settings): from 5.6 min (25 k-points, spin-polarised) to 9.6 min (36 k-points, spin-polarised) on 4 vCPUs, summing to 80 min.", "VASP, LAK single point, 24 runs (spin-polarised): from 5.7 min (28 atoms, 12 k-points, light settings) to 21 min (28 atoms, 18 k-points, light settings) on 16 vCPUs, summing to 3.9 h.", "VASP, LAK single point (56 atoms, 32 k-points, spin-polarised, light settings): 41 min on 32 vCPUs (AMD EPYC).", "The learned potential PET-OMat, finite-difference Hessian to precondition DFT's relaxation, 7 runs: from 9 s (14 atoms) to 12 s (28 atoms) on 4 vCPUs (AMD EPYC), summing to 78 s.", "VASP, LAK relaxation, 4 runs (spin-polarised): from 22 min (14 atoms, 40 k-points, 7 steps) to 40 min (28 atoms, 12 k-points, 6 steps) on 16 vCPUs, summing to 1.9 h.", "VASP, LAK relaxation, 3 runs (28 atoms, spin-polarised): from 33 min (40 k-points, 3 steps) to 66 min (20 k-points, 6 steps) on 32 vCPUs, summing to 2.2 h.", "VASP, LAK single point with band energies (14 atoms, 80 k-points, bands at 243 k-points, spin-polarised): 41 min on 16 vCPUs (Intel Xeon).", "Together these used 202 vCPU-hours."]}}